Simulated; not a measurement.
{"formula": "Yb6IrO12", "space_group": "R-3", "property": "refractive index and optical absorption", "method": {"name": "r²SCAN by independent particles, moved to HSE06's gap, without excitons, local fields, phonons or spin–orbit coupling", "program": "dft", "known_error": "In our test on PbTe, whose gap spin–orbit coupling nearly closes, this method falsely made it a solar cell of 28% efficiency."}, "notes": ["Spin–orbit coupling, which is left out, splits a partly filled f shell, and may change the gap and this spectrum markedly.", "The onsets share the error of HSE06's gap. In our one test on a magnet of a 4d or 5d metal HSE06's gap was about 2 eV wider than the measured one, and in 44 magnetic insulators of 3d metals it missed by 0.7 eV on average.", "The remaining notes are on the crystal's structure and ground state.", "r²SCAN binds trivalent Yb too weakly, by about 0.6 eV for each Yb atom beyond its usual error, and divalent YbCl₂ by 0.4, in our tests against measurement. It also puts Yb's filled 4f levels too high, which narrows the gap of a compound of divalent Yb or closes it.", "The ground state's two gaps alone don't show whether spin–orbit coupling has inverted the bands.", "Beside the open 4f shell of trivalent Ce, Eu or Yb, the gap in r²SCAN usually opens at the 4f levels, and was 4 to 8 times too narrow in our tests on five oxides.", "With spin–orbit coupling a gap in r²SCAN is usually too narrow, unless the bands are inverted, so it needn't be nearer the real one than the gap without.", "The magnetic orders were compared without spin–orbit coupling, which is strong on Ir, and can change which is lowest.", "r²SCAN can choose the wrong magnetic order, or give one to a crystal that really has none."], "caution": "Some of these results are doubtful; see the notes after them.", "structure": {"cell": {"a": 9.592, "c": 9.156}, "sites": [["Yb", "18f", 0.0433, 0.2553, 0.6464], ["Ir", "3a", 0, 0, 0], ["O", "18f", 0.0322, 0.2231, 0.4], ["O", "18f", 0.0417, 0.1898, 0.8887]], "relaxed_in": "r²SCAN", "starting_structure": "a guess, made by putting other elements into another crystal's structure, and relaxing or resizing it with learned potentials"}, "values": {"refractive_index_at_long_wavelengths": 2.49, "electronic_permittivity": 6.2, "refractive_index_at_589_nm": 3.14, "refractive_index_at_589_nm_by_polarisation": {"across c": 3.24, "along c": 2.94}, "birefringence_at_long_wavelengths": 0.065, "birefringence_at_589_nm": 0.291, "abbe_number": null, "onset_of_direct_absorption_at_1_per_μm_eV": 1.85, "onset_above_band_gap_eV": 0.13, "onset_of_direct_absorption_at_10_per_μm_eV": 1.93, "direct_absorption_at_589_nm_per_μm": 22, "efficiency_of_an_ideal_solar_cell_0.5_μm_thick_by_direct_absorption_percent": 23.8}, "ground_state": {"method": "r²SCAN", "program": "dft", "energy_above_hull_meV_per_atom": 0, "magnetic_order": "ferromagnetic"}, "notes_on_the_results": {"notes": ["Spin–orbit coupling takes much of r²SCAN's gap, so this spectrum, which lacks it, may be far from the real one.", "Every transition is moved up by 1.30 eV, which makes the least direct gap 1.84 eV, as in HSE06. The band gap in HSE06 is 1.72 eV, and without phonons nothing is absorbed between the two.", "The transition across r²SCAN's least direct gap, at Γ, is weak: its Kane energy 2|p|²/m is 0.11 eV, as a mean over polarisations (0.17 across c and 0.01 along c). That is summed over the 3 transitions within about 0.03 eV of the lowest. No transition at that point up to 3.0 eV higher has a mean Kane energy of 1 eV. But absorption is strong just above that gap, so the transition across the least direct gap doesn't describe the edge.", "Up to 9 eV, the mean ε₂, smoothed by 0.1 eV, has peaks of 6.9 at 2.2 eV and 3.8 at 3.3 eV.", "Light of 589 nm lies above the direct gap, so the index there is the real part of a complex one, which we haven't tested and which can change fast with the wavelength. The mean index doesn't rise from 656 nm to 486, where it is 3.51 and 2.05, so it has no Abbe number.", "Sunlight (AM1.5G) offers 22.0 mA/cm² above the band gap of 1.72 eV, of which a film 500 nm thick on a mirror, with no reflection at its front, absorbs 18.3 by direct transitions. With only the radiative loss of a perfect absorber with that gap, a film's efficiency would be 23.8%. That is as uncertain as the absorption near the edge.", "The shift exceeds the gap that it corrects, so the strength of the absorption near the edge is uncertain. Where that absorption is strong, the index is uncertain too, even at long wavelengths. In a magnet one shift for all transitions is crude, and those within an ion's own shell, which colour many such crystals, are missing. If p, d or f levels of Ir form a band edge, spin–orbit coupling mixes them, which can brighten a weak or forbidden transition, though not one that parity forbids. r²SCAN misplaces the f levels of Yb, so the transitions from or to them are unreliable.", "HSE06 can hold up moments and open a false gap in a compound of a 4d or 5d metal that is really a metal, as many ruthenates and molybdates are."]}, "run_times": {"this_property": ["HSE06 single point with band energies (19 atoms, 54 k-points, bands at 3 k-points, spin-polarised): 8.6 min on 16 vCPUs (Intel Xeon).", "r²SCAN single point with independent-particle optics, 2 runs (19 atoms, 192 k-points, spin-polarised): 76 s (1 k-point for the optics, 60 empty bands) and 49 min (89 empty bands, k·p interpolation between the k-points) on 16 vCPUs.", "Together these used 16 vCPU-hours."]}}